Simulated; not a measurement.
{"formula": "Nd2Ti2O5S2", "space_group": "I4/mmm", "property": "point defect", "of": {"defect": "S on O's site", "site": ["O", "2a", 0, 0, 0]}, "method": {"name": "HSE06 supercell at one k-point, with the atoms held where r²SCAN left them after a search in PBEsol, and corrected for its size", "program": "VASP 6.6.1, with our DFT code for the band gap and the permittivities, and pydefect 0.10.1 for the correction"}, "notes": ["An electron that might trap itself beside it wasn't sought. Only the nearest neighbours are listed, so longer bonds may be left out.", "The remaining notes are on the crystal's structure and ground state.", "Nd is calculated as trivalent, with its 4f electrons held in the core, so their moment and levels are left out. Its PAW file is pslibrary's, regenerated with an added f projector that was set by agreement with VASP.", "The gap in r²SCAN is typically 20 to 30% too narrow, by our tests."], "caution": "Some of these results are doubtful; see the notes after them.", "structure": {"cell": {"a": 3.847, "c": 23.306}, "sites": [["Nd", "4e", 0, 0, 0.3349], ["Ti", "4e", 0, 0, 0.0769], ["O", "2a", 0, 0, 0], ["O", "8g", 0, 0.5, 0.0958], ["S", "4e", 0, 0, 0.2032]], "relaxed_in": "r²SCAN", "starting_structure": "a measured one from the Crystallography Open Database"}, "values": {"host_band_gap_eV": 2.03, "stable_charges": [2, 0], "transition_levels": [{"charges": "+2/0", "above_valence_band_eV": 0.2, "below_conduction_band_eV": 1.83}]}, "ground_state": {"method": "r²SCAN", "program": "our DFT code", "energy_above_hull_meV_per_atom": 0, "magnetic_order_without_4f_moments": "none"}, "notes_on_the_results": {"notes": ["Charges from +2 to −2 were calculated, in a supercell of 99 atoms whose images lie 11.5 Å apart. There, at one mean-value k-point, away from Γ, VASP relaxed 15 defect structures with PBEsol, and then, with r²SCAN, the best at each charge that the defect held. A relaxation stops, often at its first step in the second functional, once it is predicted to gain under 4 meV more in the first or 8 meV in the second, and that gain is counted. One that runs out of steps may have up to 50 meV left. The size correction (after Kumagai and Oba) uses a static permittivity of 24 to 117 by axis. Of two sites it is on the one that is lowest at a charge of 0, by 0.12 eV in PBEsol. Its other charges were started only there, and on another site its levels may differ.", "VASP then ran HSE06 on three of the defect's structures and on the perfect cell, with the atoms held. Those are the states that were stable in r²SCAN or might become so, and the hybrid hasn't tested any other charge. The valence-band top is the perfect cell's highest level, moved by r²SCAN's step from its k-point to the true top, and the gap of 2.0 eV is HSE06's by our DFT code. The 4f electrons of Nd are held in the core, so any band edge, level or trapping that they would bring is left out.", "As the Fermi level rises through the gap, the defect's charge goes from +2 to 0. (+2/0) lies 0.20 eV above the valence-band top and 1.83 eV below the conduction-band bottom. It takes more than one electron at once (negative U), and there the charge +1 lies 0.24 eV higher. No negative state was found to be stable in the gap.", "Counting from the valence-band top, the study from r²SCAN's energies, in the same gap, has (+2/0) at 0.12 eV.", "At a charge of 0, it has 2 Ti at 2.16 Å, where O had 2 Ti at 1.79 Å. At a charge of +2, it has 1 O at 1.71 Å, where O had 2 Ti at 1.79 Å (of which 2 Ti are now 2.36 to 2.60 Å away), and lies 1.4 Å off the site.", "At a charge of +1, HSE06 leaves a force of 0.9 eV/Å, net of any in the perfect cell, on an atom of a localised state that misses being stable by 0.24 eV, so that state might gain up to some tenths of an eV by relaxing.", "That near the valence-band top, and at so high a charge, (+2/0) may not lie in the gap at all, given the error of the correction for the cell's size."], "on_the_method": {"known_error": "This sort of defect wasn't checked systematically, but donors' levels deeper than 0.1 eV were 0.3 eV from measured ones on average, and anion vacancies' 0.5 eV."}}, "run_times": {"this_property": ["Our DFT code, r²SCAN single point (11 atoms, 49 k-points): 8 s on 4 vCPUs (Intel Xeon).", "Our DFT code, HSE06 single point with band energies (11 atoms, 147 k-points, bands at 2 k-points): 2.1 min on 16 vCPUs (Intel Xeon).", "Our DFT code, r²SCAN single point with band energies (11 atoms, 144 k-points, bands at 4 k-points): 9 s on 4 vCPUs (Intel Xeon).", "Our DFT code, r²SCAN DFPT Γ-point phonons, permittivity and Born charges with their ground state (11 atoms, 128 k-points, 512-point k-mesh for the field's response in a reduced basis, 1,536-point k-mesh for the sum of the electric susceptibility): 11 min on 16 vCPUs (AMD EPYC).", "pydefect, finite-size charge corrections, 16 runs: 2 to 5 s each on 4 vCPUs, summing to 44 s.", "Its runs, timed or not, include those on the perfect crystal, and the semilocal search for the defect's structures."]}}